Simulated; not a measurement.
{"formula": "InSe", "space_group": "R3m", "property": "relaxed structure and ground state", "method": {"name": "r²SCANh", "program": "dft", "in_general": "The crystal is relaxed with density functional theory in a plane-wave PAW code, using r²SCANh, a hybrid of r²SCAN with a tenth of exact exchange, with spin. DFT starts from a learned potential's guess (PET-MAD or PET-OMat) where that lies near the starting structure, and from the starting structure too where the guess goes far. A few collinear magnetic orders are tried wherever a moment survives, and the relaxation keeps the starting symmetry unless such an order lowers it. All this is at 0 K, for perfectly ordered crystals, without zero-point energy, spin–orbit coupling, a Hubbard U or long-range dispersion forces. Here r²SCAN relaxes each crystal first and searches its magnetic orders. r²SCANh then relaxes it again on a coarser k-mesh, and its energy is corrected to the usual mesh by the change that r²SCAN shows between the two. That leaves an error of about 2 meV per atom in an insulator, and up to 20 in a metal. Where both functionals give a crystal no moments and a gap of over 0.15 eV, and r²SCAN shows that the coarser mesh displaces its structure, that is corrected in the same way."}, "values": {"volume_Å3_per_atom": 30.59, "density_g_per_cm3": 5.26, "formation_energy_eV_per_atom": -0.716, "band_gap_eV": 1.37, "least_direct_gap_eV": 1.37, "magnetic_order": "none"}, "structure": {"cell": {"a": 4.035, "c": 26.033}, "sites": [["In", "3a", 0, 0, 0], ["In", "3a", 0, 0, 0.1073], ["Se", "3a", 0, 0, 0.2853], ["Se", "3a", 0, 0, 0.4886]], "relaxed_in": "r²SCANh", "starting_structure": "a calculated one from the Materials Project", "before_relaxation": {"space_group": "R3m", "cell": {"a": 4.047, "c": 25.826}, "sites": [["In", "3a", 0, 0, 0], ["In", "3a", 0, 0, 0.1085], ["Se", "3a", 0, 0, 0.2845], ["Se", "3a", 0, 0, 0.4906]]}}, "notes_on_the_results": {"notes": ["Relaxed InSe: space group R3m, 4 atoms in the primitive cell, 30.59 Å³ per atom, 5.26 g/cm³", "Neighbours: In1 has 3 Se at 2.64 Å and 1 In at 2.79 Å [InSe₃, with angles of 99°]. In2 has 3 Se at 2.64 Å and 1 In at 2.79 Å [InSe₃, with angles of 99°]. Se1 has 3 In at 2.64 Å. Se2 has 3 In at 2.64 Å.", "The strongest bonds, judged by their lengths, form layers, and the shortest contact between those is Se–Se at 4.11 Å.", "Formation energy: −0.716 eV per atom, from tetragonal In (space group I4/mmm) and trigonal Se (space group P3_121).", "Magnetism: no moments.", "r²SCAN had relaxed the crystal to 30.77 Å³ per atom.", "Band gap (r²SCANh): 1.37 eV, direct, at the zone-boundary point k = (0, 0, 1.5). On this structure r²SCAN's gap is 0.94 eV, and direct. Here k is in the reciprocal axes of the conventional cell."]}, "run_times": {"this_calculation": ["r²SCAN single point, 3 runs (4 atoms): from 3 s (81 k-points) to 6 s (392 k-points) on 4 vCPUs (AMD EPYC), summing to 14 s.", "r²SCAN relaxation, 2 runs (4 atoms): 6 s (100 k-points, 7 steps) and 7 s (392 k-points, 2 steps) on 4 vCPUs (AMD EPYC).", "r²SCANh relaxation (4 atoms, 81 k-points, 5 steps): 21 s on 16 vCPUs (AMD EPYC).", "r²SCAN single point with band energies, 2 runs (4 atoms, 242 k-points): 6 s (bands at 3 k-points) and 8 s (bands at 104 k-points) on 4 vCPUs (AMD EPYC).", "r²SCANh single point (4 atoms, 121 k-points): 8 s on 16 vCPUs (AMD EPYC).", "r²SCANh single point with band energies (4 atoms, 121 k-points, bands at 1 k-point): 13 s on 16 vCPUs (AMD EPYC).", "Together these used 14 vCPU-minutes."]}}